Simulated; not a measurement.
{"formula": "BaLaON", "space_group": "Pmc2_1", "property": "band gap", "method": {"name": "HSE06, without phonons or spin–orbit coupling, but for the values that name the coupling", "program": "dft", "known_error": "In our tests on 150 semiconductors to which it gave 1 to 4 eV, HSE06 missed the measured gap by 0.3 eV on average, and was up to about 1 eV too narrow in ionic ones."}, "notes": ["Coordinates of k are in the reciprocal axes of the conventional cell."], "structure": {"cell": {"a": 4.353, "b": 7.553, "c": 5.715}, "sites": [["Ba", "2a", 0, 0.1702, 0], ["La", "2b", 0.5, 0.3409, 0.5087], ["O", "2a", 0, 0.194, 0.4737], ["N", "2b", 0.5, 0.3583, 0.926]], "relaxed_in": "r²SCAN", "starting_structure": "a calculated one from the Open Quantum Materials Database"}, "values": {"band_gap_eV": 2.12, "gap_type": "indirect", "valence_top_at": "zone-boundary point k = (0.5, 0.5, 0)", "conduction_bottom_at": "Γ", "least_direct_gap_eV": 2.37, "least_direct_gap_at": "Γ", "band_gap_with_spin_orbit_eV": 2.11}, "ground_state": {"method": "r²SCAN", "program": "dft", "energy_above_hull_meV_per_atom": 85, "band_gap_eV": 1.48, "magnetic_order": "none"}, "notes_on_the_results": {"notes": ["The gap with spin–orbit coupling is HSE06's, less the 0.01 eV that the coupling takes from the gap in r²SCAN on this structure."]}, "run_times": {"this_property": ["HSE06 single point with band energies (8 atoms, 90 k-points, bands at 5 k-points): 18 s on 16 vCPUs (AMD EPYC).", "r²SCAN+SOC single point with band energies (8 atoms, 48 k-points, with a search for the band edges over many further k-points): 34 s on 16 vCPUs (AMD EPYC).", "Together these used 14 vCPU-minutes.", "Of these, the runs added for a study of the band edges with spin–orbit coupling (methods run: r²SCAN+SOC) used 9.1 vCPU-minutes.", "A calculation may also rest on runs that weren't added for it."]}}